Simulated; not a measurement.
{"formula": "CePtGa3", "space_group": "I4mm", "property": "phonon-limited electrical resistivity", "method": {"name": "An attempt at harmonic phonons and their coupling to the electrons by linear response in r²SCAN, without spin–orbit coupling, and then at the Boltzmann equation, whose result our own script scales to the converged plasma energy", "program": "dft", "known_error": "In our tests it gave 0.35 to 1.6 times the measured resistivities of 37 compounds, and typically 0.85 times, but no crystal in those tests has f electrons among its bands."}, "notes": ["The remaining notes are on the crystal's structure and ground state.", "r²SCAN leaves the 4f electron of trivalent Ce at the Fermi level, which can make an insulator a metal. A partly filled 4f shell has several states in r²SCAN, and a calculation can end in one that is up to 0.1 eV per atom above the lowest.", "r²SCAN can give a metal moments that are too large, or that the real one lacks, and can choose the wrong order."], "caution": "Some of these results are doubtful; see the notes after them.", "values": {"resistivity_300K_microohm_cm": null}, "structure": {"cell": {"a": 4.323, "c": 10.498}, "sites": [["Ce", "2a", 0, 0, 0], ["Pt", "2a", 0, 0, 0.3575], ["Ga", "2a", 0, 0, 0.5901], ["Ga", "4b", 0, 0.5, 0.2391]], "relaxed_in": "r²SCAN", "starting_structure": "a calculated one from the Open Quantum Materials Database"}, "ground_state": {"method": "r²SCAN", "program": "dft", "energy_above_hull_meV_per_atom": 6, "magnetic_order": "antiferromagnetic", "kind_of_order_is_decided_in_this_method": false}, "notes_on_the_results": {"notes": ["No value is given. The ground state has moments, which a run in PBEsol didn't keep, and this calculation is of the crystal without them.", "The run's numbers follow all the same. They may be far off.", "The DFT code relaxed the crystal again in r²SCAN, where its volume is 2.1% smaller. Linear response gave its harmonic phonons and their coupling to the electrons, on a mesh that stands for a supercell 12 Å wide. The electrons' smearing of 0.4 eV, with which the phonons were calculated, can hide a weak charge-density wave. For the sums over the Fermi surface, the phonons and their coupling were interpolated onto a much denser mesh.", "By the Boltzmann equation, phonons give a perfect crystal 69.6 μΩ cm at 300 K, as the inverse of its mean conductivity. It is 72.1 in the plane of a and b, and 65.2 along c.", "Carriers, in r²SCAN: a plasma energy of 2.25 eV, 0.76 states per eV per atom at the Fermi level, and a root mean square speed of 0.22 × 10⁶ m/s. The plasma energy is a root mean square over directions. It is 2.29 in the plane of a and b, and 2.16 along c.", "Scattering: λ = 0.35, and λ_tr = 0.35 with each collision counted by how much it turns the current. Half of λ_tr comes from phonons under 13.1 meV. The lifetime, by Drude's formula, is 13.9 fs.", "In μΩ cm, the resistivity is 1207 λ_tr over the square of the plasma energy in eV, times 0.97 for how fully 300 K excites the phonons, and times 0.84 for the rest: the current favours the states that scatter least, and the bands change within kT of the Fermi level. With only the temperature and the phonons' excitation changed, as in Ziman's formula, it rises by 0.350% per K at 300 K, and falls to 13.2 μΩ cm at 77 K, where that formula errs high. Half of the resistivity at 77 K comes from phonons under 11.0 meV.", "The mean free path, weighted by the current, is 4.02 nm. A square wire 8 nm wide along c, the best of three directions at right angles, would have 78.1 μΩ cm, if its walls scatter every electron diffusely. Wires in other directions may differ: in our two tests on cubic metals, they gave up to 7% more in NiAl, and about twice as much in ReO₃.", "By Drude's formula, the resistivity is scaled from the plasma energy on the Fermi surface's mesh to the converged one. The mean free path isn't scaled, and its change with the mesh isn't given. With an eighth of the points on the mesh for the Fermi surface, the resistivity comes out 3% lower, and changes by up to 5% along single directions, and the wire's differs by 4%. That is usually mostly the coarser mesh's own error, and no error bar. The full mesh's density of states is within 3% of the converged one. The phonons' own mesh wasn't refined. At q = (0.5, 0, 0.5) in the reciprocal axes of the cell that is given, where a distortion would double the primitive cell, the phonons are merely interpolated, so an instability there could be missed.", "r²SCAN treats the f electrons of Ce as ordinary band electrons, which is wrong where they are nearly localised. Their repulsion, which is left out, makes them heavier and scatters the carriers, so the real resistivity may be several times higher. Spin–orbit coupling is left out, which may matter with Ce and Pt.", "The remaining notes are on the crystal's structure and ground state.", "The crystal lies 6 meV per atom above another structure of this formula, one built by analogy in space group Cmcm.", "The magnetic order is undecided, since the lowest states are too close to rank with confidence."]}, "run_times": {"this_property": ["r²SCAN single point, 2 runs (5 atoms): 9 s (128 k-points) and 20 s (864 k-points) on 4 vCPUs (Intel Xeon).", "r²SCAN relaxation (5 atoms, 400 k-points, 6 steps): 26 s on 4 vCPUs (Intel Xeon).", "r²SCAN DFPT electron–phonon coupling with its ground state, Boltzmann resistivity and Eliashberg equations (5 atoms, 432 k-points, 16-point q-mesh, 8,192-point fine k- and q-mesh): 92 min on 16 vCPUs (AMD EPYC).", "Together these used 24 vCPU-hours."]}}